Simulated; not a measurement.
{"material": "amorphous Sn₀.₉Si₀.₁O₂ on 4H-SiC", "family": "amorphous insulators on GaN and silicon carbide", "design": {"channel": "4H-SiC", "host": "Sn", "guest": "Si", "share": 0.1, "nitrogen": 0}, "what": "one periodic stack of amorphous Sn₀.₉Si₀.₁O₂ and 4H-SiC(0001), with two interfaces", "formula": "Sn31C120H24O80Si123", "method": "Quenched from the melt with the learned potential PET-MAD, and partly relaxed in r²SCAN with the channel's inner planes held. The barriers use this stack's line-up, HSE06 edges for the channel, and dielectric-dependent PBE0 edges for the vibrating glass. The channel is two mirrored halves, whose backs are capped with hydrogen and face each other across a gap.", "check_against_measurements": {"summary": "Barriers for holes were compared with 18 photoemission values from three groups, mostly of simple oxides on GaN. A change of insulator within one group's values was 0.63 eV off, against 1.03 eV for predicting no change, but among the metal oxides alone it was hardly better than predicting no change. Barriers for electrons failed the same check (1.6 eV off, no better than no change), and oxynitrides, the interface's own dipole and the other properties are unchecked.", "properties": {"barrier for holes": {"bar": "missed, with an error in a change of 0.63 eV, where 0.5 was allowed and predicting no change gives 1.03", "least_change_taken_as_resolved": "0.65 eV"}}, "failed": {"barrier for electrons": "an error in a change of 1.63 eV, against a bar of 0.50 and 1.60 for predicting no change"}}, "known_limit": "Against 12 measured cases on GaN and SiC, ten of this method's conduction edges were within about 0.8 eV, as often high as low. MgO's was about 3 eV too low, and that of an oxide of Al and Ti 1.5 eV too high. So a change in the barrier for electrons between insulators was no better than predicting none.", "caveats": ["By our own rule, a cell is partly crystallised if its cations' strongest Bragg peak is over half a perfect crystal's. Glassy ones have 0.15 to 0.4 of it, and some lie between.", "The hybrid's gaps of these glasses can miss those of real films by about 2 eV either way. Silica's is 9.9 eV against a measured 8.9 (Afanas'ev and Stesmans, 2000), and MgO's barriers on GaN are 2.3 eV for holes and 0.1 for electrons, against a measured 1.2 and 2.8 (Supardan and colleagues, 2019)."], "quench_ps": 13.8, "partly_crystallised": false, "strongest_bragg_peak_of_the_cations": 0.255, "barriers_ev": {"electrons": -1.743, "holes": 2.078}, "r2scan_gap_at_one_k_point_ev": 0.032, "largest_force_left_ev_angstrom": 0.098, "structure_from_learned_potential": {"lattice_angstrom": [[9.228, 5.328, 0.0], [-9.228, 5.328, 0.0], [0.0, 0.0, 45.765]], "sites_fractional": [["Si", 0.9961, 0.5001, 0.6018], ["Si", 0.1647, 0.8381, 0.6002], ["Si", 0.0004, 0.0032, 0.598], ["Si", 0.1678, 0.3355, 0.6], ["Si", 0.3342, 0.6702, 0.6011], ["Si", 0.3287, 0.1689, 0.5992], ["Si", 0.4972, 0.505, 0.6005], ["Si", 0.6643, 0.8363, 0.5996], ["Si", 0.4951, 0.0017, 0.598], ["Si", 0.6622, 0.335, 0.5995], ["Si", 0.8317, 0.6699, 0.5987], ["Si", 0.8306, 0.1669, 0.6004], ["C", 0.1649, 0.6684, 0.5873], ["C", 0.3302, 0.0034, 0.5847], ["C", 0.1663, 0.1702, 0.584], ["C", 0.3327, 0.5036, 0.5854], ["C", 0.4986, 0.8355, 0.5848], ["C", 0.4966, 0.3368, 0.5859], ["C", 0.6637, 0.6689, 0.5856], ["C", 0.8309, 0.0013, 0.5853], ["C", 0.6654, 0.1696, 0.5852], ["C", 0.831, 0.5009, 0.5858], ["C", 0.9983, 0.8342, 0.5845], ["C", 0.9984, 0.3343, 0.5867], ["Si", 0.1663, 0.6667, 0.5453], ["Si", 0.3323, 0.0005, 0.544], ["Si", 0.1669, 0.1675, 0.5438], ["Si", 0.3333, 0.5007, 0.5445], ["Si", 0.4996, 0.8332, 0.5442], ["Si", 0.4991, 0.3341, 0.5445], ["Si", 0.6656, 0.667, 0.5443], ["Si", 0.8326, 0.0002, 0.5443], ["Si", 0.6668, 0.1674, 0.5443], ["Si", 0.8333, 0.4999, 0.5445], ["Si", 0.9999, 0.8332, 0.544], ["Si", 0.9997, 0.3335, 0.545], ["C", 0.1667, 0.5, 0.5301], ["C", 0.3333, 0.8333, 0.5301], ["C", 0.1667, 1.0, 0.5301], ["C", 0.3333, 0.3333, 0.5301], ["C", 0.5, 0.6667, 0.5301], ["C", 0.5, 0.1667, 0.5301], ["C", 0.6667, 0.5, 0.5301], ["C", 0.8333, 0.8333, 0.5301], ["C", 0.6667, 1.0, 0.5301], ["C", 0.8333, 0.3333, 0.5301], ["C", 0.0, 0.6667, 0.5301], ["C", 0.0, 0.1667, 0.5301], ["Si", 0.1667, 0.5, 0.4888], ["Si", 0.3333, 0.8333, 0.4888], ["Si", 0.1667, 1.0, 0.4888], ["Si", 0.3333, 0.3333, 0.4888], ["Si", 0.5, 0.6667, 0.4888], ["Si", 0.5, 0.1667, 0.4888], ["Si", 0.6667, 0.5, 0.4888], ["Si", 0.8333, 0.8333, 0.4888], ["Si", 0.6667, 1.0, 0.4888], ["Si", 0.8333, 0.3333, 0.4888], ["Si", 0.0, 0.6667, 0.4888], ["Si", 0.0, 0.1667, 0.4888], ["C", 0.1667, 0.6667, 0.475], ["C", 0.3333, 0.0, 0.475], ["C", 0.1667, 0.1667, 0.475], ["C", 0.3333, 0.5, 0.475], ["C", 0.5, 0.8333, 0.475], ["C", 0.5, 0.3333, 0.475], ["C", 0.6667, 0.6667, 0.475], ["C", 0.8333, 0.0, 0.475], ["C", 0.6667, 0.1667, 0.475], ["C", 0.8333, 0.5, 0.475], ["C", 0.0, 0.8333, 0.475], ["C", 0.0, 0.3333, 0.475], ["Si", 0.1667, 0.6667, 0.4337], ["Si", 0.3333, 0.0, 0.4337], ["Si", 0.1667, 0.1667, 0.4337], ["Si", 0.3333, 0.5, 0.4337], ["Si", 0.5, 0.8333, 0.4337], ["Si", 0.5, 0.3333, 0.4337], ["Si", 0.6667, 0.6667, 0.4337], ["Si", 0.8333, 0.0, 0.4337], ["Si", 0.6667, 0.1667, 0.4337], ["Si", 0.8333, 0.5, 0.4337], ["Si", 0.0, 0.8333, 0.4337], ["Si", 0.0, 0.3333, 0.4337], ["C", 1.0, 0.5, 0.4201], ["C", 0.1667, 0.8333, 0.4201], ["C", 0.0, 0.0, 0.4201], ["C", 0.1667, 0.3333, 0.4201], ["C", 0.3333, 0.6667, 0.4201], ["C", 0.3333, 0.1667, 0.4201], ["C", 0.5, 0.5, 0.4201], ["C", 0.6667, 0.8333, 0.4201], ["C", 0.5, 1.0, 0.4201], ["C", 0.6667, 0.3333, 0.4201], ["C", 0.8333, 0.6667, 0.4201], ["C", 0.8333, 0.1667, 0.4201], ["Si", 1.0, 0.5, 0.3787], ["Si", 0.1667, 0.8333, 0.3787], ["Si", 0.0, 0.0, 0.3787], ["Si", 0.1667, 0.3333, 0.3787], ["Si", 0.3333, 0.6667, 0.3787], ["Si", 0.3333, 0.1667, 0.3787], ["Si", 0.5, 0.5, 0.3787], ["Si", 0.6667, 0.8333, 0.3787], ["Si", 0.5, 1.0, 0.3787], ["Si", 0.6667, 0.3333, 0.3787], ["Si", 0.8333, 0.6667, 0.3787], ["Si", 0.8333, 0.1667, 0.3787], ["C", 0.1667, 0.6667, 0.365], ["C", 0.3333, 0.0, 0.365], ["C", 0.1667, 0.1667, 0.365], ["C", 0.3333, 0.5, 0.365], ["C", 0.5, 0.8333, 0.365], ["C", 0.5, 0.3333, 0.365], ["C", 0.6667, 0.6667, 0.365], ["C", 0.8333, 0.0, 0.365], ["C", 0.6667, 0.1667, 0.365], ["C", 0.8333, 0.5, 0.365], ["C", 0.0, 0.8333, 0.365], ["C", 0.0, 0.3333, 0.365], ["H", 0.1667, 0.6667, 0.3416], ["H", 0.3333, 0.0, 0.3416], ["H", 0.1667, 0.1667, 0.3416], ["H", 0.3333, 0.5, 0.3416], ["H", 0.5, 0.8333, 0.3416], ["H", 0.5, 0.3333, 0.3416], ["H", 0.6667, 0.6667, 0.3416], ["H", 0.8333, 0.0, 0.3416], ["H", 0.6667, 0.1667, 0.3416], ["H", 0.8333, 0.5, 0.3416], ["H", 0.0, 0.8333, 0.3416], ["H", 0.0, 0.3333, 0.3416], ["Si", 0.0044, 0.5033, 0.9984], ["Si", 0.1701, 0.8389, 0.0007], ["Si", 0.9975, 0.0004, 0.0006], ["Si", 0.1679, 0.3302, 0.9986], ["Si", 0.3323, 0.6701, 0.9993], ["Si", 0.3348, 0.1673, 0.0006], ["Si", 0.5017, 0.5038, 0.9998], ["Si", 0.6665, 0.8382, 0.9982], ["Si", 0.5, 0.0006, 0.0007], ["Si", 0.668, 0.3356, 0.0004], ["Si", 0.84, 0.6734, 0.998], ["Si", 0.8348, 0.1656, 0.9995], ["C", 0.1668, 0.6695, 0.0141], ["C", 0.3363, 0.0032, 0.0148], ["C", 0.1669, 0.1665, 0.0142], ["C", 0.3318, 0.5008, 0.0129], ["C", 0.4997, 0.8339, 0.0142], ["C", 0.5013, 0.3362, 0.0142], ["C", 0.6698, 0.671, 0.0123], ["C", 0.8321, 0.0005, 0.0146], ["C", 0.6686, 0.168, 0.0137], ["C", 0.8363, 0.5034, 0.0128], ["C", 0.0025, 0.8366, 0.0142], ["C", 0.0022, 0.334, 0.0126], ["Si", 0.1665, 0.667, 0.0547], ["Si", 0.3338, 0.0004, 0.0553], ["Si", 0.1665, 0.1667, 0.0549], ["Si", 0.3326, 0.5, 0.0543], ["Si", 0.5, 0.8331, 0.0547], ["Si", 0.5003, 0.334, 0.0549], ["Si", 0.6676, 0.6678, 0.0539], ["Si", 0.8327, 0.9998, 0.0549], ["Si", 0.6672, 0.1667, 0.0548], ["Si", 0.8342, 0.5011, 0.0542], ["Si", 0.0001, 0.8336, 0.0548], ["Si", 0.0007, 0.3334, 0.0541], ["C", 0.1667, 0.5, 0.0687], ["C", 0.3333, 0.8333, 0.0687], ["C", 0.1667, 1.0, 0.0687], ["C", 0.3333, 0.3333, 0.0687], ["C", 0.5, 0.6667, 0.0687], ["C", 0.5, 0.1667, 0.0687], ["C", 0.6667, 0.5, 0.0687], ["C", 0.8333, 0.8333, 0.0687], ["C", 0.6667, 1.0, 0.0687], ["C", 0.8333, 0.3333, 0.0687], ["C", 0.0, 0.6667, 0.0687], ["C", 0.0, 0.1667, 0.0687], ["Si", 0.1667, 0.5, 0.11], ["Si", 0.3333, 0.8333, 0.11], ["Si", 0.1667, 1.0, 0.11], ["Si", 0.3333, 0.3333, 0.11], ["Si", 0.5, 0.6667, 0.11], ["Si", 0.5, 0.1667, 0.11], ["Si", 0.6667, 0.5, 0.11], ["Si", 0.8333, 0.8333, 0.11], ["Si", 0.6667, 1.0, 0.11], ["Si", 0.8333, 0.3333, 0.11], ["Si", 0.0, 0.6667, 0.11], ["Si", 0.0, 0.1667, 0.11], ["C", 0.1667, 0.6667, 0.1238], ["C", 0.3333, 0.0, 0.1238], ["C", 0.1667, 0.1667, 0.1238], ["C", 0.3333, 0.5, 0.1238], ["C", 0.5, 0.8333, 0.1238], ["C", 0.5, 0.3333, 0.1238], ["C", 0.6667, 0.6667, 0.1238], ["C", 0.8333, 0.0, 0.1238], ["C", 0.6667, 0.1667, 0.1238], ["C", 0.8333, 0.5, 0.1238], ["C", 0.0, 0.8333, 0.1238], ["C", 0.0, 0.3333, 0.1238], ["Si", 0.1667, 0.6667, 0.1651], ["Si", 0.3333, 0.0, 0.1651], ["Si", 0.1667, 0.1667, 0.1651], ["Si", 0.3333, 0.5, 0.1651], ["Si", 0.5, 0.8333, 0.1651], ["Si", 0.5, 0.3333, 0.1651], ["Si", 0.6667, 0.6667, 0.1651], ["Si", 0.8333, 0.0, 0.1651], ["Si", 0.6667, 0.1667, 0.1651], ["Si", 0.8333, 0.5, 0.1651], ["Si", 0.0, 0.8333, 0.1651], ["Si", 0.0, 0.3333, 0.1651], ["C", 1.0, 0.5, 0.1787], ["C", 0.1667, 0.8333, 0.1787], ["C", 0.0, 0.0, 0.1787], ["C", 0.1667, 0.3333, 0.1787], ["C", 0.3333, 0.6667, 0.1787], ["C", 0.3333, 0.1667, 0.1787], ["C", 0.5, 0.5, 0.1787], ["C", 0.6667, 0.8333, 0.1787], ["C", 0.5, 1.0, 0.1787], ["C", 0.6667, 0.3333, 0.1787], ["C", 0.8333, 0.6667, 0.1787], ["C", 0.8333, 0.1667, 0.1787], ["Si", 1.0, 0.5, 0.2201], ["Si", 0.1667, 0.8333, 0.2201], ["Si", 0.0, 0.0, 0.2201], ["Si", 0.1667, 0.3333, 0.2201], ["Si", 0.3333, 0.6667, 0.2201], ["Si", 0.3333, 0.1667, 0.2201], ["Si", 0.5, 0.5, 0.2201], ["Si", 0.6667, 0.8333, 0.2201], ["Si", 0.5, 1.0, 0.2201], ["Si", 0.6667, 0.3333, 0.2201], ["Si", 0.8333, 0.6667, 0.2201], ["Si", 0.8333, 0.1667, 0.2201], ["C", 0.1667, 0.6667, 0.2338], ["C", 0.3333, 0.0, 0.2338], ["C", 0.1667, 0.1667, 0.2338], ["C", 0.3333, 0.5, 0.2338], ["C", 0.5, 0.8333, 0.2338], ["C", 0.5, 0.3333, 0.2338], ["C", 0.6667, 0.6667, 0.2338], ["C", 0.8333, 0.0, 0.2338], ["C", 0.6667, 0.1667, 0.2338], ["C", 0.8333, 0.5, 0.2338], ["C", 0.0, 0.8333, 0.2338], ["C", 0.0, 0.3333, 0.2338], ["H", 0.1667, 0.6667, 0.2572], ["H", 0.3333, 0.0, 0.2572], ["H", 0.1667, 0.1667, 0.2572], ["H", 0.3333, 0.5, 0.2572], ["H", 0.5, 0.8333, 0.2572], ["H", 0.5, 0.3333, 0.2572], ["H", 0.6667, 0.6667, 0.2572], ["H", 0.8333, 0.0, 0.2572], ["H", 0.6667, 0.1667, 0.2572], ["H", 0.8333, 0.5, 0.2572], ["H", 0.0, 0.8333, 0.2572], ["H", 0.0, 0.3333, 0.2572], ["Sn", 0.7567, 0.1131, 0.7518], ["O", 0.8225, 0.67, 0.6336], ["O", 0.7164, 0.3379, 0.8624], ["O", 0.1687, 0.8554, 0.6352], ["O", 0.98, 0.4858, 0.879], ["Sn", 0.6077, 0.7916, 0.8141], ["Sn", 0.1059, 0.5796, 0.7961], ["O", 0.8597, 0.6886, 0.9631], ["O", 0.3621, 0.2407, 0.8564], ["O", 0.0584, 0.3782, 0.6899], ["O", 0.2463, 0.2999, 0.9074], ["O", 0.3106, 0.7304, 0.7923], ["Sn", 0.4241, 0.8216, 0.7562], ["O", 0.3549, 0.5175, 0.6882], ["O", 0.5355, 0.3462, 0.917], ["O", 0.9925, 0.1998, 0.7399], ["Sn", 0.3226, 0.346, 0.6639], ["O", 0.2904, 0.3894, 0.74], ["O", 0.1372, 0.5141, 0.8335], ["O", 0.2461, 0.9666, 0.6996], ["O", 0.6125, 0.9305, 0.784], ["O", 0.4784, 0.3149, 0.6828], ["O", 0.6464, 0.3331, 0.6347], ["O", 0.0162, 0.5053, 0.9637], ["O", 0.6817, 0.2007, 0.918], ["Sn", 0.1538, 0.0015, 0.6598], ["O", 0.1738, 0.169, 0.6866], ["O", 0.3398, 0.4568, 0.8598], ["O", 0.1739, 0.3104, 0.9625], ["O", 0.1813, 0.1038, 0.748], ["O", 0.6396, 0.1877, 0.6816], ["Sn", 0.9247, 0.0703, 0.8374], ["Sn", 0.4767, 0.4156, 0.8306], ["Sn", 0.6429, 0.0302, 0.6591], ["O", 0.7871, 0.2921, 0.7312], ["Sn", 0.8328, 0.5624, 0.8737], ["O", 0.5522, 0.8721, 0.687], ["Sn", 0.3172, 0.8192, 0.9368], ["O", 0.118, 0.7436, 0.9177], ["O", 0.9507, 0.8204, 0.734], ["Si", 0.2534, 0.2866, 0.872], ["O", 0.4859, 0.0024, 0.633], ["Si", 0.6204, 0.3191, 0.6698], ["O", 0.0155, 0.5531, 0.7255], ["O", 0.3382, 0.1683, 0.9654], ["Si", 0.6721, 0.3412, 0.9303], ["O", 0.8207, 0.0558, 0.9078], ["O", 0.6792, 0.5432, 0.7481], ["Sn", 0.6244, 0.1787, 0.8262], ["Sn", 0.1794, 0.4852, 0.7239], ["Sn", 0.8363, 0.2611, 0.885], ["O", 0.4959, 0.9965, 0.9651], ["Sn", 0.8073, 0.6359, 0.8096], ["O", 0.0842, 0.0231, 0.9153], ["Sn", 0.473, 0.4686, 0.7631], ["O", 0.6396, 0.4213, 0.801], ["O", 0.6697, 0.5688, 0.8479], ["O", 0.1185, 0.4378, 0.7697], ["O", 0.7887, 0.9579, 0.7314], ["O", 0.1796, 0.339, 0.6349], ["Sn", 0.732, 0.7524, 0.74], ["O", 0.2597, 0.6181, 0.9043], ["Sn", 0.3641, 0.0881, 0.7349], ["O", 0.2896, 0.7042, 0.7234], ["Sn", 0.0105, 0.1469, 0.9324], ["O", 0.667, 0.6863, 0.6949], ["Sn", 0.4984, 0.6903, 0.6653], ["O", 0.3254, 0.6765, 0.9642], ["O", 0.8223, 0.4786, 0.9195], ["O", 0.4976, 0.5796, 0.8042], ["O", 0.9822, 0.493, 0.6367], ["O", 0.9579, 0.6681, 0.8376], ["Sn", 0.8349, 0.6994, 0.6748], ["O", 0.7684, 0.7709, 0.7864], ["O", 0.8357, 0.1549, 0.9639], ["O", 0.1825, 0.8573, 0.9655], ["O", 0.9835, 0.9946, 0.9654], ["O", 0.7999, 0.1536, 0.8476], ["O", 0.0012, 0.3191, 0.9155], ["O", 0.4857, 0.9014, 0.9116], ["O", 0.5309, 0.0271, 0.7407], ["O", 0.7817, 0.8682, 0.8402], ["O", 0.8184, 0.1587, 0.636], ["Sn", 0.0485, 0.5262, 0.9207], ["O", 0.4941, 0.5125, 0.637], ["Sn", 0.7293, 0.3851, 0.7609], ["O", 0.4969, 0.5038, 0.9645], ["O", 0.6624, 0.8531, 0.9633], ["Sn", 0.3746, 0.3337, 0.9404], ["O", 0.3204, 0.1725, 0.6354], ["O", 0.8622, 0.7309, 0.8968], ["O", 0.6579, 0.8399, 0.6358], ["O", 0.3338, 0.3192, 0.7947], ["O", 0.519, 0.6805, 0.7496], ["Sn", 0.6597, 0.0064, 0.9367], ["Sn", 0.2955, 0.6212, 0.8614], ["O", 0.5002, 0.2791, 0.7519], ["Sn", 0.0151, 0.0426, 0.7184], ["O", 0.664, 0.3303, 0.9654], ["Sn", 0.9855, 0.8239, 0.9313], ["O", 0.011, 0.0111, 0.6325], ["O", 0.4781, 0.7806, 0.8472], ["O", 0.958, 0.9144, 0.6825], ["O", 0.9173, 0.5645, 0.7819], ["O", 0.7647, 0.4709, 0.6826], ["O", 0.3477, 0.6756, 0.6362], ["O", 0.2554, 0.8911, 0.7548], ["Sn", 0.962, 0.4853, 0.6798], ["O", 0.9866, 0.1199, 0.7976], ["Sn", 0.1164, 0.7704, 0.7224], ["Sn", 0.1454, 0.2524, 0.7721], ["O", 0.7554, 0.2387, 0.7873], ["O", 0.0847, 0.1941, 0.8631], ["O", 0.0228, 0.702, 0.6815]]}, "structure_after_r2scan": {"lattice_angstrom": [[9.228, 5.328, 0.0], [-9.228, 5.328, 0.0], [0.0, 0.0, 45.765]], "sites_fractional": [["Si", 0.9979, 0.4973, 0.6004], ["Si", 0.1667, 0.8359, 0.5999], ["Si", 0.0027, 0.002, 0.5986], ["Si", 0.1695, 0.3339, 0.5998], ["Si", 0.337, 0.6688, 0.6011], ["Si", 0.3302, 0.1666, 0.599], ["Si", 0.4994, 0.5027, 0.6], ["Si", 0.666, 0.8344, 0.5995], ["Si", 0.4966, 0.9998, 0.5979], ["Si", 0.6633, 0.3323, 0.5991], ["Si", 0.8337, 0.6686, 0.6006], ["Si", 0.8318, 0.165, 0.6003], ["C", 0.1656, 0.6654, 0.5869], ["C", 0.3305, 0.0004, 0.5846], ["C", 0.1662, 0.1668, 0.5839], ["C", 0.3328, 0.5006, 0.5851], ["C", 0.4991, 0.8329, 0.5847], ["C", 0.4968, 0.3337, 0.5856], ["C", 0.6656, 0.6667, 0.5859], ["C", 0.8322, 0.9988, 0.5854], ["C", 0.6655, 0.1667, 0.5849], ["C", 0.8309, 0.4991, 0.5859], ["C", 0.9981, 0.8307, 0.5849], ["C", 0.9988, 0.3306, 0.5861], ["Si", 0.1672, 0.667, 0.5449], ["Si", 0.333, 0.0006, 0.5439], ["Si", 0.1673, 0.1675, 0.5437], ["Si", 0.3338, 0.5008, 0.5443], ["Si", 0.5002, 0.8333, 0.544], ["Si", 0.4994, 0.3338, 0.5443], ["Si", 0.6669, 0.6671, 0.5444], ["Si", 0.8335, 0.0002, 0.5443], ["Si", 0.6674, 0.1673, 0.5441], ["Si", 0.8335, 0.5005, 0.5445], ["Si", 1.0, 0.8331, 0.5441], ["Si", 0.0002, 0.333, 0.5446], ["C", 0.1667, 0.5, 0.5301], ["C", 0.3333, 0.8333, 0.5301], ["C", 0.1667, 1.0, 0.5301], ["C", 0.3333, 0.3333, 0.5301], ["C", 0.5, 0.6667, 0.5301], ["C", 0.5, 0.1667, 0.5301], ["C", 0.6667, 0.5, 0.5301], ["C", 0.8333, 0.8333, 0.5301], ["C", 0.6667, 1.0, 0.5301], ["C", 0.8333, 0.3333, 0.5301], ["C", 0.0, 0.6667, 0.5301], ["C", 0.0, 0.1667, 0.5301], ["Si", 0.1667, 0.5, 0.4888], ["Si", 0.3333, 0.8333, 0.4888], ["Si", 0.1667, 1.0, 0.4888], ["Si", 0.3333, 0.3333, 0.4888], ["Si", 0.5, 0.6667, 0.4888], ["Si", 0.5, 0.1667, 0.4888], ["Si", 0.6667, 0.5, 0.4888], ["Si", 0.8333, 0.8333, 0.4888], ["Si", 0.6667, 1.0, 0.4888], ["Si", 0.8333, 0.3333, 0.4888], ["Si", 0.0, 0.6667, 0.4888], ["Si", 0.0, 0.1667, 0.4888], ["C", 0.1667, 0.6667, 0.475], ["C", 0.3333, 0.0, 0.475], ["C", 0.1667, 0.1667, 0.475], ["C", 0.3333, 0.5, 0.475], ["C", 0.5, 0.8333, 0.475], ["C", 0.5, 0.3333, 0.475], ["C", 0.6667, 0.6667, 0.475], ["C", 0.8333, 0.0, 0.475], ["C", 0.6667, 0.1667, 0.475], ["C", 0.8333, 0.5, 0.475], ["C", 0.0, 0.8333, 0.475], ["C", 0.0, 0.3333, 0.475], ["Si", 0.1667, 0.6667, 0.4337], ["Si", 0.3333, 0.0, 0.4337], ["Si", 0.1667, 0.1667, 0.4337], ["Si", 0.3333, 0.5, 0.4337], ["Si", 0.5, 0.8333, 0.4337], ["Si", 0.5, 0.3333, 0.4337], ["Si", 0.6667, 0.6667, 0.4337], ["Si", 0.8333, 0.0, 0.4337], ["Si", 0.6667, 0.1667, 0.4337], ["Si", 0.8333, 0.5, 0.4337], ["Si", 0.0, 0.8333, 0.4337], ["Si", 0.0, 0.3333, 0.4337], ["C", 1.0, 0.5, 0.4201], ["C", 0.1667, 0.8333, 0.4201], ["C", 0.0, 0.0, 0.4201], ["C", 0.1667, 0.3333, 0.4201], ["C", 0.3333, 0.6667, 0.4201], ["C", 0.3333, 0.1667, 0.4201], ["C", 0.5, 0.5, 0.4201], ["C", 0.6667, 0.8333, 0.4201], ["C", 0.5, 1.0, 0.4201], ["C", 0.6667, 0.3333, 0.4201], ["C", 0.8333, 0.6667, 0.4201], ["C", 0.8333, 0.1667, 0.4201], ["Si", 1.0, 0.5, 0.3787], ["Si", 0.1667, 0.8333, 0.3787], ["Si", 0.0, 0.0, 0.3787], ["Si", 0.1667, 0.3333, 0.3787], ["Si", 0.3333, 0.6667, 0.3787], ["Si", 0.3333, 0.1667, 0.3787], ["Si", 0.5, 0.5, 0.3787], ["Si", 0.6667, 0.8333, 0.3787], ["Si", 0.5, 1.0, 0.3787], ["Si", 0.6667, 0.3333, 0.3787], ["Si", 0.8333, 0.6667, 0.3787], ["Si", 0.8333, 0.1667, 0.3787], ["C", 0.1667, 0.6667, 0.365], ["C", 0.3333, 0.0, 0.365], ["C", 0.1667, 0.1667, 0.365], ["C", 0.3333, 0.5, 0.365], ["C", 0.5, 0.8333, 0.365], ["C", 0.5, 0.3333, 0.365], ["C", 0.6667, 0.6667, 0.365], ["C", 0.8333, 0.0, 0.365], ["C", 0.6667, 0.1667, 0.365], ["C", 0.8333, 0.5, 0.365], ["C", 0.0, 0.8333, 0.365], ["C", 0.0, 0.3333, 0.365], ["H", 0.1667, 0.6667, 0.3416], ["H", 0.3333, 0.0, 0.3416], ["H", 0.1667, 0.1667, 0.3416], ["H", 0.3333, 0.5, 0.3416], ["H", 0.5, 0.8333, 0.3416], ["H", 0.5, 0.3333, 0.3416], ["H", 0.6667, 0.6667, 0.3416], ["H", 0.8333, 0.0, 0.3416], ["H", 0.6667, 0.1667, 0.3416], ["H", 0.8333, 0.5, 0.3416], ["H", 0.0, 0.8333, 0.3416], ["H", 0.0, 0.3333, 0.3416], ["Si", 0.0047, 0.5004, 0.998], ["Si", 0.1682, 0.837, 0.0006], ["Si", 0.9988, 0.0004, 0.0011], ["Si", 0.1699, 0.3291, 0.9983], ["Si", 0.3326, 0.6678, 0.9995], ["Si", 0.335, 0.1654, 0.0006], ["Si", 0.503, 0.5034, 0.9997], ["Si", 0.6674, 0.8362, 0.9986], ["Si", 0.5004, 0.9999, 0.0014], ["Si", 0.6684, 0.3339, 0.0002], ["Si", 0.8395, 0.671, 0.9976], ["Si", 0.8346, 0.1641, 0.9995], ["C", 0.1659, 0.6673, 0.0136], ["C", 0.3348, 0.0003, 0.0146], ["C", 0.1676, 0.1654, 0.0142], ["C", 0.3328, 0.4995, 0.0127], ["C", 0.4995, 0.8321, 0.014], ["C", 0.5015, 0.3347, 0.0138], ["C", 0.6703, 0.669, 0.0123], ["C", 0.832, 0.9989, 0.0146], ["C", 0.6684, 0.1668, 0.0137], ["C", 0.8363, 0.5012, 0.0123], ["C", 0.0009, 0.834, 0.0139], ["C", 0.0026, 0.332, 0.0122], ["Si", 0.1666, 0.6669, 0.0546], ["Si", 0.3337, 0.0002, 0.0553], ["Si", 0.167, 0.167, 0.055], ["Si", 0.333, 0.4999, 0.0543], ["Si", 0.5003, 0.8331, 0.0548], ["Si", 0.5005, 0.334, 0.0548], ["Si", 0.668, 0.6677, 0.0541], ["Si", 0.833, 0.9999, 0.055], ["Si", 0.6675, 0.1668, 0.0548], ["Si", 0.8346, 0.501, 0.0541], ["Si", 0.0001, 0.8333, 0.0548], ["Si", 0.001, 0.3333, 0.0541], ["C", 0.1667, 0.5, 0.0687], ["C", 0.3333, 0.8333, 0.0687], ["C", 0.1667, 1.0, 0.0687], ["C", 0.3333, 0.3333, 0.0687], ["C", 0.5, 0.6667, 0.0687], ["C", 0.5, 0.1667, 0.0687], ["C", 0.6667, 0.5, 0.0687], ["C", 0.8333, 0.8333, 0.0687], ["C", 0.6667, 1.0, 0.0687], ["C", 0.8333, 0.3333, 0.0687], ["C", 0.0, 0.6667, 0.0687], ["C", 0.0, 0.1667, 0.0687], ["Si", 0.1667, 0.5, 0.11], ["Si", 0.3333, 0.8333, 0.11], ["Si", 0.1667, 1.0, 0.11], ["Si", 0.3333, 0.3333, 0.11], ["Si", 0.5, 0.6667, 0.11], ["Si", 0.5, 0.1667, 0.11], ["Si", 0.6667, 0.5, 0.11], ["Si", 0.8333, 0.8333, 0.11], ["Si", 0.6667, 1.0, 0.11], ["Si", 0.8333, 0.3333, 0.11], ["Si", 0.0, 0.6667, 0.11], ["Si", 0.0, 0.1667, 0.11], ["C", 0.1667, 0.6667, 0.1238], ["C", 0.3333, 0.0, 0.1238], ["C", 0.1667, 0.1667, 0.1238], ["C", 0.3333, 0.5, 0.1238], ["C", 0.5, 0.8333, 0.1238], ["C", 0.5, 0.3333, 0.1238], ["C", 0.6667, 0.6667, 0.1238], ["C", 0.8333, 0.0, 0.1238], ["C", 0.6667, 0.1667, 0.1238], ["C", 0.8333, 0.5, 0.1238], ["C", 0.0, 0.8333, 0.1238], ["C", 0.0, 0.3333, 0.1238], ["Si", 0.1667, 0.6667, 0.1651], ["Si", 0.3333, 0.0, 0.1651], ["Si", 0.1667, 0.1667, 0.1651], ["Si", 0.3333, 0.5, 0.1651], ["Si", 0.5, 0.8333, 0.1651], ["Si", 0.5, 0.3333, 0.1651], ["Si", 0.6667, 0.6667, 0.1651], ["Si", 0.8333, 0.0, 0.1651], ["Si", 0.6667, 0.1667, 0.1651], ["Si", 0.8333, 0.5, 0.1651], ["Si", 0.0, 0.8333, 0.1651], ["Si", 0.0, 0.3333, 0.1651], ["C", 1.0, 0.5, 0.1787], ["C", 0.1667, 0.8333, 0.1787], ["C", 0.0, 0.0, 0.1787], ["C", 0.1667, 0.3333, 0.1787], ["C", 0.3333, 0.6667, 0.1787], ["C", 0.3333, 0.1667, 0.1787], ["C", 0.5, 0.5, 0.1787], ["C", 0.6667, 0.8333, 0.1787], ["C", 0.5, 1.0, 0.1787], ["C", 0.6667, 0.3333, 0.1787], ["C", 0.8333, 0.6667, 0.1787], ["C", 0.8333, 0.1667, 0.1787], ["Si", 1.0, 0.5, 0.2201], ["Si", 0.1667, 0.8333, 0.2201], ["Si", 0.0, 0.0, 0.2201], ["Si", 0.1667, 0.3333, 0.2201], ["Si", 0.3333, 0.6667, 0.2201], ["Si", 0.3333, 0.1667, 0.2201], ["Si", 0.5, 0.5, 0.2201], ["Si", 0.6667, 0.8333, 0.2201], ["Si", 0.5, 1.0, 0.2201], ["Si", 0.6667, 0.3333, 0.2201], ["Si", 0.8333, 0.6667, 0.2201], ["Si", 0.8333, 0.1667, 0.2201], ["C", 0.1667, 0.6667, 0.2338], ["C", 0.3333, 0.0, 0.2338], ["C", 0.1667, 0.1667, 0.2338], ["C", 0.3333, 0.5, 0.2338], ["C", 0.5, 0.8333, 0.2338], ["C", 0.5, 0.3333, 0.2338], ["C", 0.6667, 0.6667, 0.2338], ["C", 0.8333, 0.0, 0.2338], ["C", 0.6667, 0.1667, 0.2338], ["C", 0.8333, 0.5, 0.2338], ["C", 0.0, 0.8333, 0.2338], ["C", 0.0, 0.3333, 0.2338], ["H", 0.1667, 0.6667, 0.2572], ["H", 0.3333, 0.0, 0.2572], ["H", 0.1667, 0.1667, 0.2572], ["H", 0.3333, 0.5, 0.2572], ["H", 0.5, 0.8333, 0.2572], ["H", 0.5, 0.3333, 0.2572], ["H", 0.6667, 0.6667, 0.2572], ["H", 0.8333, 0.0, 0.2572], ["H", 0.6667, 0.1667, 0.2572], ["H", 0.8333, 0.5, 0.2572], ["H", 0.0, 0.8333, 0.2572], ["H", 0.0, 0.3333, 0.2572], ["Sn", 0.7177, 0.051, 0.7559], ["O", 0.8277, 0.6704, 0.6357], ["O", 0.7244, 0.3094, 0.8616], ["O", 0.1699, 0.8468, 0.635], ["O", 0.9878, 0.4626, 0.8802], ["Sn", 0.6151, 0.7501, 0.8156], ["Sn", 0.0782, 0.5345, 0.8034], ["O", 0.854, 0.6803, 0.9622], ["O", 0.3666, 0.1991, 0.8565], ["O", 0.0572, 0.3507, 0.6884], ["O", 0.245, 0.2578, 0.9083], ["O", 0.28, 0.6889, 0.7958], ["Sn", 0.3946, 0.7621, 0.7598], ["O", 0.3609, 0.5064, 0.6873], ["O", 0.5363, 0.339, 0.9167], ["O", 0.9946, 0.1893, 0.7386], ["Sn", 0.3254, 0.3382, 0.6635], ["O", 0.2708, 0.3581, 0.7424], ["O", 0.1436, 0.4606, 0.8356], ["O", 0.2346, 0.935, 0.7007], ["O", 0.5957, 0.8782, 0.7861], ["O", 0.4815, 0.3075, 0.6818], ["O", 0.6452, 0.3239, 0.6341], ["O", 0.0141, 0.4987, 0.9628], ["O", 0.681, 0.1895, 0.9181], ["Sn", 0.1578, 0.9906, 0.6602], ["O", 0.18, 0.1575, 0.6866], ["O", 0.3543, 0.4193, 0.8615], ["O", 0.18, 0.3097, 0.9621], ["O", 0.1529, 0.0599, 0.7488], ["O", 0.6413, 0.1762, 0.6806], ["Sn", 0.9261, 0.0377, 0.8395], ["Sn", 0.4756, 0.3746, 0.8307], ["Sn", 0.6416, 0.017, 0.6585], ["O", 0.7604, 0.2278, 0.7333], ["Sn", 0.8389, 0.53, 0.8732], ["O", 0.5553, 0.8608, 0.687], ["Sn", 0.3233, 0.8258, 0.9399], ["O", 0.1319, 0.7251, 0.917], ["O", 0.9115, 0.7329, 0.7265], ["Si", 0.2613, 0.2472, 0.8732], ["O", 0.4859, 0.9961, 0.6328], ["Si", 0.6202, 0.3069, 0.6692], ["O", 0.9799, 0.4988, 0.7237], ["O", 0.3377, 0.1623, 0.9652], ["Si", 0.6728, 0.3324, 0.93], ["O", 0.8195, 0.0416, 0.9084], ["O", 0.6556, 0.4954, 0.7479], ["Sn", 0.6179, 0.1314, 0.8308], ["Sn", 0.122, 0.4208, 0.7292], ["Sn", 0.8414, 0.2376, 0.8872], ["O", 0.495, 0.9947, 0.9653], ["Sn", 0.7985, 0.5839, 0.8071], ["O", 0.0628, 0.9863, 0.9135], ["Sn", 0.4554, 0.4292, 0.7634], ["O", 0.6242, 0.3717, 0.8009], ["O", 0.6784, 0.5356, 0.8458], ["O", 0.0912, 0.3945, 0.775], ["O", 0.7968, 0.9292, 0.7358], ["O", 0.1807, 0.3312, 0.6346], ["Sn", 0.7191, 0.7113, 0.7394], ["O", 0.2719, 0.5806, 0.9044], ["Sn", 0.3366, 0.0368, 0.7377], ["O", 0.2548, 0.6446, 0.7278], ["Sn", 0.0159, 0.127, 0.9327], ["O", 0.6674, 0.6716, 0.694], ["Sn", 0.5023, 0.678, 0.6653], ["O", 0.323, 0.671, 0.964], ["O", 0.8232, 0.4651, 0.9181], ["O", 0.4944, 0.5396, 0.8045], ["O", 0.9839, 0.4819, 0.6351], ["O", 0.9631, 0.6081, 0.8321], ["Sn", 0.845, 0.6809, 0.6785], ["O", 0.767, 0.7283, 0.7859], ["O", 0.8319, 0.1497, 0.9638], ["O", 0.1753, 0.8511, 0.9647], ["O", 0.9879, 0.9941, 0.9659], ["O", 0.8059, 0.1252, 0.8496], ["O", 0.012, 0.2995, 0.9156], ["O", 0.4838, 0.8902, 0.9128], ["O", 0.4988, 0.9657, 0.7437], ["O", 0.7911, 0.8336, 0.8405], ["O", 0.8179, 0.1534, 0.6358], ["Sn", 0.0713, 0.5098, 0.9214], ["O", 0.4965, 0.506, 0.6361], ["Sn", 0.7055, 0.3327, 0.7609], ["O", 0.502, 0.5056, 0.9641], ["O", 0.6619, 0.8449, 0.9634], ["Sn", 0.3803, 0.3323, 0.9415], ["O", 0.3201, 0.1648, 0.6352], ["O", 0.8844, 0.7136, 0.8911], ["O", 0.6584, 0.8368, 0.6355], ["O", 0.3217, 0.2789, 0.7955], ["O", 0.5078, 0.6438, 0.7502], ["Sn", 0.6603, 0.9981, 0.9379], ["Sn", 0.3026, 0.5792, 0.8624], ["O", 0.4778, 0.2303, 0.7515], ["Sn", 0.0144, 0.0385, 0.7164], ["O", 0.6639, 0.3261, 0.965], ["Sn", 0.9841, 0.7908, 0.9292], ["O", 0.0153, 0.0052, 0.6331], ["O", 0.4819, 0.7392, 0.8472], ["O", 0.9621, 0.9019, 0.6831], ["O", 0.8971, 0.509, 0.7793], ["O", 0.7684, 0.4543, 0.6815], ["O", 0.3517, 0.6699, 0.636], ["O", 0.2205, 0.841, 0.7564], ["Sn", 0.9606, 0.4563, 0.6771], ["O", 0.9651, 0.0802, 0.7982], ["Sn", 0.1002, 0.7211, 0.7226], ["Sn", 0.1303, 0.2161, 0.7747], ["O", 0.7241, 0.1848, 0.7894], ["O", 0.0961, 0.163, 0.862], ["O", 0.0349, 0.6753, 0.6801]]}, "definitions": "The barrier for holes is the channel's valence edge less the insulator's, and that for electrons is the insulator's conduction edge less the channel's. By our own rule, the glass's valence edge passes over one filled level for every 20 anions, which in oxides usually puts it 0.2 to 0.7 eV under the highest, and with nitrogen can put it further. Its conduction edge passes over up to as many empty levels that are spread over fewer than ten atoms.", "run_times": ["r²SCAN and HSE06 on the channel's crystal (8 atoms): 8 s on 16 vCPUs (Intel Xeon).", "melt, quench and vibrations of the glass with PET-MAD, 6 runs (111 atoms): 1,186 to 2,713 s each on 4 vCPUs (AMD EPYC, Intel Xeon).", "r²SCAN relaxation of the glass in the DFT code, 6 runs (111 atoms): 157 to 743 s each on 16 vCPUs (AMD EPYC, Intel Xeon).", "levels of the glass in the DFT code, once with HSE06 and twice with dielectric-dependent PBE0, 6 runs (111 atoms): 330 to 728 s each on 16 vCPUs (AMD EPYC, Intel Xeon).", "melt and quench of the insulator on the channel with PET-MAD, 10 runs (282 atoms): 537 to 2,251 s each on 16 vCPUs (AMD EPYC, Intel Xeon).", "r²SCAN relaxation of the stack in the DFT code, 10 runs (378 atoms): 231 to 531 s each on 16 vCPUs (Intel Xeon)."]}